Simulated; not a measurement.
{"material": "amorphous Si₉₃Sr₇ oxynitride with 90% N", "family": "silicate glasses and oxynitrides", "design": {"base": "Si", "second": "Sr", "second_percent": 7, "third": null, "third_percent": 0, "fourth": null, "fourth_percent": 0, "nitrogen": 90}, "nominal_atomic_percent": {"N": 51.39, "O": 5.71, "Si": 39.9, "Sr": 3.0}, "method": "One cell of this glass, which learned potentials quenched from the melt and DFT then relaxed. One cell's values scatter about the glass's. Springs kept the hot anions from pairing. So fast a quench leaves more disorder than a real glass has, and the composition may really crystallise or unmix. VASP then calculated the cells in r²SCAN+rVV10 at one k-point, without spin. A cell counts as relaxed if no force is over 0.15 eV/Å. A learned potential proposes how the ions follow a strain or a field, and directions in which it slides are pinned. That can leave one cell's modulus a fifth too high. The moduli are Voigt's averages, an upper bound. Neighbours are counted within 1.32 times the cation's usual distance to its three nearest anions, and their means are over the cations. The mean bond length averages each kind of bond's median. The formation energy is from the elements' crystals and molecules, whose runs had their own cutoff and k-meshes, with no correction. The electrons' responses are plain r²SCAN's. The spectrum is of independent electrons on a finer mesh, with the empty bands raised by HSE06's shift. Tauc's line is fitted where α is 30,000 to 200,000 per cm, and no gap is given where it ends well below the cells' lowest transitions. The index is at 633 nm, from ε∞ in a finite field, with that spectrum's dispersion.", "check_against_measurements": {"summary": "Against measurements on dense films and bulk glasses of oxides and oxynitrides, this method's mean error, and its root-mean-square error in a change, were: density 1% low and 5% (45 cases); Young's modulus 18% low and 21% (29 cases); index 1% high and 3% (34 cases); dielectric constant κ 3% low and 37% (76 cases); Tauc gap 13% low and 23% (31 cases, and 1 with no value). Over amorphous materials of all sorts, they were 1% high and 2% for 50 bond lengths, and 1% high and 13% for 53 coordination numbers. No formation energy or thermal conductivity was compared.", "properties": {"density": {"bar": "met", "least_change_taken_as_resolved": "12%"}, "Young's modulus": {"bar": "missed, with an error in a change of 21% (23% among films), against a bar of 11% and 64% for predicting no change", "least_change_taken_as_resolved": "26%"}, "refractive index": {"bar": "missed, with an error in a change of 4.1% among films, against a bar of 3.5% and 19% for predicting no change", "least_change_taken_as_resolved": "7%"}, "dielectric constant κ": {"bar": "missed, with an error in a change of 37% (45% among films), against a bar of 15% and 90% for predicting no change", "least_change_taken_as_resolved": "45%"}, "Tauc gap": {"bar": "missed, with an error in a change of 23%, against a bar of 9% and 39% for predicting no change", "least_change_taken_as_resolved": "26%"}, "mean bond length": {"bar": "missed, with an error in a change of 2.7% among films, against a bar of 2% and 22% for predicting no change", "least_change_taken_as_resolved": "4%"}, "mean coordination number": {"bar": "missed, with an error in a change of 13% (15% among films), against a bar of 10% and 69% for predicting no change", "least_change_taken_as_resolved": "17%"}}}, "atoms_in_the_cell": {"N": 50, "O": 6, "Si": 39, "Sr": 3}, "density_g_per_cm3": 3.162, "youngs_modulus_gpa": 216.495, "mean_coordination": 4.238, "mean_bond_length_angstrom": 1.854, "formation_energy_ev_per_atom": -1.301, "bulk_modulus_gpa": 133.88, "shear_modulus_gpa": 87.971, "failures": [], "structure_from_the_learned_potential": {"cubic_cell_side_angstrom": 10.427, "positions_angstrom": {"N": [[2.876, 9.295, 0.472], [1.812, 1.301, 0.669], [5.599, 5.693, 9.575], [8.764, 8.649, 9.245], [9.817, 2.454, 10.095], [2.15, 6.486, 0.734], [5.071, 4.955, 4.563], [4.032, 7.796, 4.876], [1.062, 9.348, 7.925], [7.057, 3.777, 3.633], [7.659, 9.122, 1.739], [4.575, 2.099, 4.531], [6.222, 4.076, 7.566], [9.257, 8.193, 3.828], [7.238, 1.4, 0.617], [9.934, 5.182, 0.405], [3.241, 10.354, 6.295], [8.965, 2.995, 7.243], [5.537, 5.229, 1.612], [1.443, 3.624, 1.29], [8.147, 5.971, 8.479], [9.544, 2.475, 4.768], [6.791, 2.199, 5.768], [1.637, 3.761, 5.732], [4.834, 7.912, 0.736], [10.113, 7.682, 1.208], [6.638, 6.791, 3.81], [2.208, 6.955, 6.605], [0.924, 9.649, 2.442], [5.035, 2.952, 9.839], [5.559, 10.401, 5.795], [3.861, 2.378, 7.275], [1.257, 2.902, 8.55], [8.596, 10.37, 5.682], [7.525, 3.982, 0.023], [7.612, 6.788, 0.604], [3.422, 4.711, 7.898], [9.145, 2.98, 2.07], [7.454, 1.118, 3.371], [3.449, 10.184, 3.676], [9.51, 0.741, 8.044], [1.546, 1.668, 3.571], [5.291, 10.393, 9.761], [1.422, 7.154, 3.692], [9.311, 7.733, 6.588], [1.107, 9.314, 5.167], [3.201, 7.494, 8.805], [5.426, 6.669, 6.944], [0.379, 6.903, 8.902], [0.75, 1.269, 6.197]], "O": [[5.303, 0.165, 2.026], [3.741, 2.275, 2.133], [6.799, 1.579, 8.351], [0.172, 4.878, 3.233], [6.759, 9.257, 4.197], [0.126, 10.003, 10.359]], "Si": [[1.097, 2.643, 10.275], [7.284, 2.766, 7.279], [4.378, 1.255, 6.128], [8.37, 5.434, 10.197], [2.096, 2.227, 2.04], [7.603, 8.216, 3.32], [5.905, 6.648, 0.573], [3.186, 7.615, 0.11], [4.56, 9.63, 0.592], [2.192, 7.673, 5.041], [4.673, 3.55, 8.204], [10.065, 9.826, 8.842], [9.543, 8.884, 5.396], [4.312, 1.14, 3.155], [0.861, 2.47, 4.952], [1.579, 10.281, 6.577], [6.461, 5.692, 8.055], [5.837, 3.29, 4.781], [7.056, 0.312, 1.928], [9.238, 7.29, 8.193], [1.439, 10.101, 0.855], [4.218, 9.483, 5.11], [5.333, 6.607, 5.129], [7.071, 0.36, 4.917], [1.646, 7.734, 8.076], [10.313, 4.225, 1.83], [8.431, 2.623, 0.586], [2.348, 3.438, 7.24], [5.84, 4.263, 0.152], [1.715, 10.349, 3.743], [8.373, 2.612, 3.534], [8.593, 8.221, 0.57], [9.438, 1.373, 6.283], [0.569, 6.542, 0.198], [0.267, 8.059, 2.792], [3.656, 6.38, 7.576], [5.998, 1.459, 9.796], [6.232, 5.208, 3.202], [9.99, 2.337, 8.436]], "Sr": [[2.755, 5.264, 2.855], [10.067, 5.347, 5.476], [6.646, 9.416, 7.885]]}}, "structure_relaxed_by_dft": {"cubic_cell_side_angstrom": 10.421, "positions_angstrom": {"N": [[2.865, 9.279, 0.492], [1.832, 1.301, 0.665], [5.6, 5.693, 9.573], [8.757, 8.649, 9.233], [9.819, 2.453, 10.091], [2.154, 6.461, 0.729], [5.07, 4.949, 4.575], [4.019, 7.784, 4.855], [1.055, 9.343, 7.916], [7.072, 3.78, 3.659], [7.657, 9.124, 1.736], [4.579, 2.093, 4.546], [6.214, 4.075, 7.546], [9.249, 8.176, 3.816], [7.227, 1.4, 0.617], [9.925, 5.181, 0.408], [3.251, 10.335, 6.298], [8.96, 3.014, 7.242], [5.537, 5.219, 1.62], [1.443, 3.629, 1.29], [8.134, 5.974, 8.475], [9.543, 2.472, 4.771], [6.799, 2.175, 5.77], [1.64, 3.763, 5.726], [4.836, 7.909, 0.737], [10.11, 7.682, 1.191], [6.628, 6.788, 3.804], [2.212, 6.961, 6.599], [0.91, 9.656, 2.442], [5.022, 2.952, 9.835], [5.563, 10.386, 5.795], [3.856, 2.379, 7.27], [1.256, 2.914, 8.545], [8.611, 10.355, 5.661], [7.517, 3.972, 0.024], [7.611, 6.787, 0.606], [3.422, 4.715, 7.885], [9.146, 2.973, 2.068], [7.443, 1.126, 3.372], [3.446, 10.182, 3.672], [9.496, 0.754, 8.031], [1.548, 1.675, 3.558], [5.275, 10.388, 9.761], [1.418, 7.148, 3.672], [9.311, 7.709, 6.57], [1.116, 9.298, 5.158], [3.194, 7.493, 8.804], [5.418, 6.666, 6.939], [0.376, 6.894, 8.892], [0.762, 1.257, 6.182]], "O": [[5.3, 0.17, 2.024], [3.755, 2.292, 2.142], [6.775, 1.579, 8.344], [0.163, 4.877, 3.237], [6.754, 9.252, 4.194], [0.123, 10.01, 10.345]], "Si": [[1.104, 2.641, 10.269], [7.282, 2.761, 7.276], [4.38, 1.248, 6.137], [8.359, 5.427, 10.193], [2.109, 2.236, 2.033], [7.593, 8.21, 3.311], [5.904, 6.641, 0.585], [3.183, 7.604, 0.116], [4.548, 9.623, 0.599], [2.173, 7.669, 5.028], [4.667, 3.55, 8.198], [10.052, 9.833, 8.83], [9.538, 8.864, 5.381], [4.313, 1.145, 3.165], [0.868, 2.468, 4.948], [1.59, 10.268, 6.573], [6.45, 5.689, 8.05], [5.841, 3.279, 4.797], [7.053, 0.316, 1.93], [9.231, 7.287, 8.182], [1.43, 10.1, 0.855], [4.227, 9.468, 5.096], [5.317, 6.606, 5.125], [7.075, 0.364, 4.919], [1.639, 7.729, 8.069], [10.307, 4.224, 1.828], [8.426, 2.619, 0.585], [2.35, 3.442, 7.233], [5.83, 4.257, 0.157], [1.713, 10.346, 3.738], [8.378, 2.61, 3.532], [8.589, 8.222, 0.566], [9.44, 1.365, 6.271], [0.574, 6.533, 0.193], [0.265, 8.052, 2.776], [3.652, 6.384, 7.571], [5.984, 1.462, 9.797], [6.233, 5.196, 3.216], [9.98, 2.348, 8.431]], "Sr": [[2.76, 5.267, 2.854], [10.037, 5.319, 5.478], [6.612, 9.399, 7.9]]}}, "run_times": ["melt and quench on the learned potential PET-MAD-S 1.6 (with VASP's single points, to correct its pressure), 6 runs (98 to 100 atoms): 5,324 to 6,811 s each on 4 vCPUs (AMD EPYC, Intel Xeon).", "r²SCAN+rVV10 relaxation in VASP, 6 runs (98 to 100 atoms): 162 to 477 s each on 16 vCPUs (AMD EPYC, Intel Xeon).", "r²SCAN response to a field in VASP, 4 runs (98 to 100 atoms): 480 to 808 s each on 16 vCPUs (AMD EPYC, Intel Xeon).", "r²SCAN+rVV10 force constants in VASP, 4 runs (98 to 100 atoms): 355 to 902 s each on 16 vCPUs (AMD EPYC, Intel Xeon).", "r²SCAN+rVV10 elastic constants in VASP, 6 runs (98 to 100 atoms): 506 to 709 s each on 16 vCPUs (AMD EPYC, Intel Xeon).", "HSE06 levels in VASP, 4 runs (98 to 100 atoms): 111 to 177 s each on 16 vCPUs (AMD EPYC, Intel Xeon).", "r²SCAN optical spectrum in VASP, 4 runs (98 to 100 atoms): 295 to 484 s each on 16 vCPUs (AMD EPYC, Intel Xeon)."]}